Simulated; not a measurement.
{"formula": "RbY2AgS4", "space_group": "Cmcm", "property": "electric field gradients and quadrupole couplings", "method": {"name": "r²SCAN+rVV10", "program": "dft", "known_error": "In our tests on 74 crystals, 83 quadrupole couplings of various elements lay typically 10% from the measured ones, and within 25% four times in five, though small ones can be far off."}, "notes": ["The gradients are for atoms at rest. Vzz is the tensor's principal value of largest size. A coupling is the size of eQVzz/h, for the isotope's tabulated quadrupole moment Q (Stone, IAEA, INDC(NDS)-0833, 2021). A site's number counts its element's sites in the structure's order.", "The remaining notes are on the crystal's structure and ground state.", "r²SCAN+rVV10 puts Cu's and Ag's filled d levels too high, so such a compound's gap is typically 0.6 to 1.1 eV too narrow, and can close."], "caution": "Some of these results are doubtful; see the notes after them.", "values": {"sites": {"Rb": {"Vzz_1e21_V_per_m2": 1.31, "asymmetry": 0.66, "Vzz_axis": "along c", "isotope": "87Rb", "quadrupole_coupling_size_MHz": 4.23, "highest_NQR_line_MHz": 2.27}, "Ag": {"Vzz_1e21_V_per_m2": -4.05, "asymmetry": 0.62}, "Y": {"Vzz_1e21_V_per_m2": 2.0, "asymmetry": 0.05}, "S1": {"Vzz_1e21_V_per_m2": -2.99, "asymmetry": 0.84, "isotope": "33S", "quadrupole_coupling_size_MHz": 5.01, "highest_NQR_line_MHz": 2.79}, "S2": {"Vzz_1e21_V_per_m2": 3.16, "asymmetry": 0.61, "isotope": "33S", "quadrupole_coupling_size_MHz": 5.3, "highest_NQR_line_MHz": 2.81}, "S3": {"Vzz_1e21_V_per_m2": 4.13, "asymmetry": 0.01, "isotope": "33S", "quadrupole_coupling_size_MHz": 6.92, "highest_NQR_line_MHz": 3.46}}}, "structure": {"cell": {"a": 4.05, "b": 13.579, "c": 14.124}, "sites": [["Rb", "4c", 0, 0.1157, 0.25], ["Ag", "4c", 0, 0.8346, 0.25], ["Y", "8f", 0, 0.3679, 0.0644], ["S", "4a", 0, 0, 0], ["S", "4c", 0, 0.4392, 0.25], ["S", "8f", 0, 0.2625, 0.6007]], "relaxed_in": "r²SCAN+rVV10", "starting_structure": "a calculated one, made by putting other elements into a structure from the Materials Project or the Crystallography Open Database and relaxing it with the learned potential PET-OMat"}, "ground_state": {"method": "r²SCAN+rVV10", "program": "dft", "energy_above_hull_meV_per_atom": 22, "magnetic_order": "none"}, "notes_on_the_results": {"notes": ["Where the asymmetry is near 1, Vzz's sign and axis say little."]}, "run_times": {"this_property": ["r²SCAN+rVV10 single point with electric field gradients (16 atoms, 96 k-points): 28 s on 4 vCPUs (Intel Xeon)."]}}